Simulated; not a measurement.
{"formula": "C14H13N5O2S", "space_group": "P-1", "property": "Bader charges", "method": {"name": "r²SCAN+rVV10, with Bader's analysis of the density", "program": "our DFT code", "known_error": "In our tests on over 100 crystals, our DFT code's and VASP's mean charges of an element differed by 0.01 e in the median, and by about 0.3 e at most, in perchlorates, where our DFT code's match a calculation with all the electrons."}, "notes": ["Sites are numbered by element in the order of the structure's list, and are given only where an element's atoms differ by 0.05 e or more.", "A Bader charge is not an oxidation state: in a salt it's usually smaller, and in an alloy it also counts how the atoms share the space.", "Our own script averages the atoms' charges, and gives any maximum of the density on a bond between two like atoms of a non-metal or metalloid to those atoms."], "caution": "The crystal's structure or ground state is in some doubt; see the notes after the results.", "values": {"mean_charges_e": {"C": 0.26, "H": 0.08, "O": -0.49, "N": -0.77, "S": 0.13}, "charges_of_unlike_sites_e": {"C1": 0.0, "C2": 0.2, "C3": 0.01, "C4": 0.02, "C5": -0.01, "C6": 0.0, "C7": 1.16, "C8": 1.05, "C9": -0.09, "C10": -0.01, "C11": 0.87, "C12": 0.0, "C13": 0.51, "C14": -0.01, "H1": 0.12, "H2": 0.14, "H3": 0.1, "H4": 0.04, "H5": 0.05, "H6": 0.14, "H7": 0.05, "H8": 0.09, "H9": 0.13, "H10": 0.05, "H11": 0.02, "H12": 0.02, "H13": 0.05, "N1": 0.37, "N2": -1.28, "N3": -0.92, "N4": -1.29, "N5": -0.71}, "mean_basin_volumes_Å3": {"C": 9.4, "H": 6.4, "O": 16.8, "N": 12.3, "S": 26.4}}, "structure": {"cell": {"a": 7.653, "b": 8.767, "c": 11.33, "alpha": 68.47, "beta": 85.52, "gamma": 73.81}, "sites": [["C", "2i", 0.0077, 0.2596, 0.351], ["C", "2i", 0.0427, 0.7934, 0.8332], ["C", "2i", 0.0821, 0.0476, 0.2097], ["C", "2i", 0.0819, 0.6868, 0.7638], ["C", "2i", 0.138, 0.1011, 0.3963], ["C", "2i", 0.1738, 0.9952, 0.3248], ["C", "2i", 0.2265, 0.0577, 0.5197], ["C", "2i", 0.253, 0.1322, 0.6907], ["C", "2i", 0.2706, 0.214, 0.9044], ["C", "2i", 0.3599, 0.5068, 0.3746], ["C", "2i", 0.421, 0.874, 0.7011], ["C", "2i", 0.4628, 0.2884, 0.2623], ["C", "2i", 0.4663, 0.3426, 0.364], ["C", "2i", 0.4653, 0.2221, 0.9074], ["H", "2i", 0.0217, 0.6606, 0.5925], ["H", "2i", 0.1063, 0.9666, 0.1542], ["H", "2i", 0.1847, 0.5667, 0.7989], ["H", "2i", 0.1827, 0.2935, 0.9525], ["H", "2i", 0.2674, 0.5816, 0.2927], ["H", "2i", 0.2725, 0.8726, 0.3599], ["H", "2i", 0.2802, 0.4841, 0.4607], ["H", "2i", 0.2567, 0.085, 0.9496], ["H", "2i", 0.3839, 0.3574, 0.1749], ["H", "2i", 0.45, 0.5811, 0.3806], ["H", "2i", 0.4754, 0.3531, 0.8674], ["H", "2i", 0.4471, 0.8506, 0.1453], ["H", "2i", 0.484, 0.8324, -0.0057], ["O", "2i", 0.1277, 0.8371, 0.0065], ["O", "2i", 0.2207, 0.5824, 1.0014], ["N", "2i", 0.1378, 0.7339, 0.9555], ["N", "2i", 0.1794, 0.17, 0.5755], ["N", "2i", 0.3519, 0.9073, 0.5795], ["N", "2i", 0.371, 0.9895, 0.7573], ["N", "2i", 0.4216, 0.7743, 0.5401], ["S", "2i", 0.1657, 0.2976, 0.7473]], "relaxed_in": "r²SCAN+rVV10", "starting_structure": "a measured one from the Crystallography Open Database"}, "ground_state": {"method": "r²SCAN+rVV10", "program": "our DFT code", "energy_above_hull_meV_per_atom": 316, "magnetic_order": "none"}, "notes_on_the_results": {"notes": ["The remaining notes are on the crystal's structure and ground state.", "In our tests on crystals of molecules, so narrow a gap in r²SCAN+rVV10 was typically 25 to 40% narrower than HSE06's, which may itself be too narrow."]}, "run_times": {"this_property": ["Our DFT code, r²SCAN+rVV10 single point with Bader charges (70 atoms, 60 k-points): 48 s on 16 vCPUs (AMD EPYC)."]}}